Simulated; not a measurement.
{"series": "H that leaves one passivated site, to end in a nearby bond (at H102, a dangling bond on Si, backed by one Ge, one O and one Si) in a stack of HfO₂/SiO₂ on Si₀.₅Ge₀.₅(001), by the charge", "what_changes": "the charge", "about": "These values are gathered from the members' own records, and the series may have further members that aren't given here. A pair of members is compared in the methods that have both. The methods disagree on it if two put it in opposite orders, each by more than any stated margin, and it's otherwise too close to tell if one is within that margin. Signs are counted likewise. A percentage is null where the mean size is within the margin. Agreement between methods doesn't show that they're right.", "quantities": [{"quantity": "the reverse barrier, in eV", "methods_and_checks": [{"for": ["no added charge"], "about": "Plane-wave PAW DFT, with waves that fade out about a cutoff of 510 eV and end at 561, the one k-point (¼, ¼, ¼) and 0.01 eV of Gaussian smearing. A learned potential proposed each route, and r²SCAN and HSE06 each relaxed its ends and its elastic band, unless a member's note says otherwise. The other hybrids are single points on HSE06's path, and the other functionals on r²SCAN's. Each member has its own lowest route, so the partner atoms can differ, as well as what the series changes. A route has a start and an end. Each is this route's own local minimum, with the reactants or the products side by side, and their lowest form can lie well under it. Against 10 measured activation energies of H₂'s reaction with dangling bonds and of the H's loss, with zero-point terms, HSE06 was 0.35 eV off on average (16% of their size). That missed our marks, but beat predicting no change between like cases. The others' mean misses were: HISS 0.36 eV (17%), r²SCAN 0.39 eV (18%). At the Si and Ge of a channel, its barriers counted from H₂ in the gas were on average 0.33 eV too low (21%), and its energies to free an H atom 0.48 eV too high (18%). Some of the measured barriers count from H₂ dissolved in the oxide, which could move that first error by 0.1 eV (6%) either way. Those are all in Si, SiGe, SiC or SiO₂, and no other material's, passivant's or step's energy was checked."}, {"for": ["+1"], "about": "Plane-wave PAW DFT, with waves that fade out about a cutoff of 510 eV and end at 561, the one k-point (¼, ¼, ¼) and 0.01 eV of Gaussian smearing. A learned potential proposed each route, and r²SCAN and HSE06 each relaxed its ends and its elastic band, unless a member's note says otherwise. The other hybrids are single points on HSE06's path, and the other functionals on r²SCAN's. Each member has its own lowest route, so the partner atoms can differ, as well as what the series changes. A route has a start and an end. Each is this route's own local minimum, with the reactants or the products side by side, and their lowest form can lie well under it. Against 10 measured activation energies of H₂'s reaction with dangling bonds and of the H's loss, with zero-point terms, HSE06 was 0.35 eV off on average (16% of their size). That missed our marks, but beat predicting no change between like cases. The others' mean misses were: HISS 0.36 eV (17%), r²SCAN 0.39 eV (18%). At the Si and Ge of a channel, its barriers counted from H₂ in the gas were on average 0.33 eV too low (21%), and its energies to free an H atom 0.48 eV too high (18%). Some of the measured barriers count from H₂ dissolved in the oxide, which could move that first error by 0.1 eV (6%) either way. Those are all in Si, SiGe, SiC or SiO₂, and no other material's, passivant's or step's energy was checked. For HfO₂/SiO₂ on Si₀.₅Ge₀.₅(001), the HSE06 barrier for holes from amorphous HfO₂ into amorphous SiO₂, as a mean over its interfaces, is 0.54 eV (53%) under the median of 2 laboratories' measurements. For HfO₂/SiO₂ on Si₀.₅Ge₀.₅(001), the HSE06 barrier for electrons from Si₀.₅Ge₀.₅ into amorphous SiO₂, as a mean over its interfaces, is 0.75 eV (24%) under one laboratory's measurement. "}], "members": [{"member": "no added charge", "note": "It breaks Si88–Si96 and Si91–H290. It forms Si88–H290 and Si96–H290.", "HSE06": 0.85, "HISS": 0.95, "r²SCAN": 0.84, "RPBE": 0.77}, {"member": "+1", "note": "It breaks Si88–Si96 and Si91–H290. It forms Si88–H290 and Si96–H290.", "HSE06": 0.81, "HISS": 0.94, "r²SCAN": 0.79}], "agreement": {"margin": 0.05, "all methods": {"on_each_member's_sign": {"agree": 2, "disagree": 0}, "on_each_pair's_order": {"agree": 0, "disagree": 0, "too_close_to_tell": 1}}, "HISS against HSE06": {"on_each_member's_sign": {"agree": 2, "disagree": 0}, "on_each_pair's_order": {"agree": 0, "disagree": 0, "too_close_to_tell": 1}, "mean_difference": 0.115, "mean_absolute_difference_as_percent_of_the_mean_size": 13.9, "mean_absolute_difference_in_changes_between_members_as_percent_of_their_mean_size": null}, "r²SCAN against HSE06": {"on_each_member's_sign": {"agree": 2, "disagree": 0}, "on_each_pair's_order": {"agree": 0, "disagree": 0, "too_close_to_tell": 1}, "mean_difference": -0.015, "mean_absolute_difference_as_percent_of_the_mean_size": 1.8, "mean_absolute_difference_in_changes_between_members_as_percent_of_their_mean_size": null}}}, {"quantity": "the top's height over the separated reactants, with the site neutral, any molecule in the gas and any carrier at the band edge of Si₀.₅Ge₀.₅, in eV", "methods_and_checks": [{"for": ["no added charge"], "about": "Plane-wave PAW DFT, with waves that fade out about a cutoff of 510 eV and end at 561, the one k-point (¼, ¼, ¼) and 0.01 eV of Gaussian smearing. A learned potential proposed each route, and r²SCAN and HSE06 each relaxed its ends and its elastic band, unless a member's note says otherwise. The other hybrids are single points on HSE06's path, and the other functionals on r²SCAN's. Each member has its own lowest route, so the partner atoms can differ, as well as what the series changes. A route has a start and an end. Each is this route's own local minimum, with the reactants or the products side by side, and their lowest form can lie well under it. Against 10 measured activation energies of H₂'s reaction with dangling bonds and of the H's loss, with zero-point terms, HSE06 was 0.35 eV off on average (16% of their size). That missed our marks, but beat predicting no change between like cases. The others' mean misses were: HISS 0.36 eV (17%), r²SCAN 0.39 eV (18%). At the Si and Ge of a channel, its barriers counted from H₂ in the gas were on average 0.33 eV too low (21%), and its energies to free an H atom 0.48 eV too high (18%). Some of the measured barriers count from H₂ dissolved in the oxide, which could move that first error by 0.1 eV (6%) either way. Those are all in Si, SiGe, SiC or SiO₂, and no other material's, passivant's or step's energy was checked."}, {"for": ["+1"], "about": "Plane-wave PAW DFT, with waves that fade out about a cutoff of 510 eV and end at 561, the one k-point (¼, ¼, ¼) and 0.01 eV of Gaussian smearing. A learned potential proposed each route, and r²SCAN and HSE06 each relaxed its ends and its elastic band, unless a member's note says otherwise. The other hybrids are single points on HSE06's path, and the other functionals on r²SCAN's. Each member has its own lowest route, so the partner atoms can differ, as well as what the series changes. A route has a start and an end. Each is this route's own local minimum, with the reactants or the products side by side, and their lowest form can lie well under it. Against 10 measured activation energies of H₂'s reaction with dangling bonds and of the H's loss, with zero-point terms, HSE06 was 0.35 eV off on average (16% of their size). That missed our marks, but beat predicting no change between like cases. The others' mean misses were: HISS 0.36 eV (17%), r²SCAN 0.39 eV (18%). At the Si and Ge of a channel, its barriers counted from H₂ in the gas were on average 0.33 eV too low (21%), and its energies to free an H atom 0.48 eV too high (18%). Some of the measured barriers count from H₂ dissolved in the oxide, which could move that first error by 0.1 eV (6%) either way. Those are all in Si, SiGe, SiC or SiO₂, and no other material's, passivant's or step's energy was checked. For HfO₂/SiO₂ on Si₀.₅Ge₀.₅(001), the HSE06 barrier for holes from amorphous HfO₂ into amorphous SiO₂, as a mean over its interfaces, is 0.54 eV (53%) under the median of 2 laboratories' measurements. For HfO₂/SiO₂ on Si₀.₅Ge₀.₅(001), the HSE06 barrier for electrons from Si₀.₅Ge₀.₅ into amorphous SiO₂, as a mean over its interfaces, is 0.75 eV (24%) under one laboratory's measurement. "}], "members": [{"member": "no added charge", "note": "It breaks Si88–Si96 and Si91–H290. It forms Si88–H290 and Si96–H290.", "HSE06": 3.16, "HISS": 3.43, "r²SCAN": 3.08, "RPBE": 2.91}, {"member": "+1", "note": "It breaks Si88–Si96 and Si91–H290. It forms Si88–H290 and Si96–H290.", "HSE06": 2.99, "HISS": 3.06, "r²SCAN": 3.09}], "agreement": {"margin": 0.05, "all methods": {"on_each_member's_sign": {"agree": 2, "disagree": 0}, "on_each_pair's_order": {"agree": 0, "disagree": 0, "too_close_to_tell": 1}}, "HISS against HSE06": {"on_each_member's_sign": {"agree": 2, "disagree": 0}, "on_each_pair's_order": {"agree": 1, "disagree": 0}, "mean_difference": 0.17, "mean_absolute_difference_as_percent_of_the_mean_size": 5.5, "mean_absolute_difference_in_changes_between_members_as_percent_of_their_mean_size": 117.6}, "r²SCAN against HSE06": {"on_each_member's_sign": {"agree": 2, "disagree": 0}, "on_each_pair's_order": {"agree": 0, "disagree": 0, "too_close_to_tell": 1}, "mean_difference": 0.01, "mean_absolute_difference_as_percent_of_the_mean_size": 2.9, "mean_absolute_difference_in_changes_between_members_as_percent_of_their_mean_size": 105.9}}}]}